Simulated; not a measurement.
{"formula": "Sc6Co2Sn", "space_group": "Immm", "property": "magnetic ground state among collinear orders", "method": {"name": "r²SCAN", "program": "dft", "known_error": "On metals of V to Ni other than oxides and halides in our tests, it told rightly whether a magnet has a net moment or is an antiferromagnet in 82 of 96, made strong magnets' net moments 14% too large on average, and gave moments to 13 of 22 that have no magnetic order. Its competing phases and elements may have used any of our builds. Put on one zero, their energies agreed within 0.13 meV per atom in nine of ten, but about one magnetic run in fifty ended in another state."}, "notes": ["The moments are spins alone, and a site's is that within a sphere whose radius is about 0.4 of its atom's shortest bond.", "A label such as Co2 counts that element's sites, in the structure's order.", "The values with spin–orbit coupling rest on a further run, with no atom moved and the spins started along c. All the others leave it out.", "Moments that are too large can reverse the polarisation's sign, as they do in iron.", "r²SCAN puts the magnetic metals Cr, Fe and Co too low in energy beside many of their compounds, so one that has been made can seem unstable, most of all where that element is among its competing phases.", "In our tests r²SCAN made most magnetic metals' net moments too large, a few by over half. A weak moment can be several times too large, and even a large one may not be real."], "caution": "Some of these results are doubtful; see the notes after them.", "structure": {"cell": {"a": 8.831, "b": 8.931, "c": 9.215}, "sites": [["Sc", "8l", 0, 0.2847, 0.2354], ["Sc", "8m", 0.1922, 0, 0.176], ["Sc", "8n", 0.2842, 0.3128, 0], ["Co", "4g", 0, 0.1545, 0], ["Co", "4i", 0, 0, 0.3814], ["Sn", "2b", 0, 0.5, 0.5], ["Sn", "2d", 0.5, 0, 0.5]], "relaxed_in": "r²SCAN", "starting_structure": "a calculated one from the Alexandria database"}, "values": {"magnetic_order": "ferrimagnetic", "kind_of_order_is_decided_in_this_method": false, "net_moment_μB_per_formula_unit": 0.07, "magnetisation_T": 0.005, "site_moments_μB": {"Co2": 0.32}, "spin_polarisation_at_fermi_level_percent": -4, "with_spin_orbit": {"sizes_of_spin_moments_μB": {"Co": {"from": 0.01, "to": 0.2}}}, "without_it_on_the_same_k_points": {"sizes_of_spin_moments_μB": {"Co": {"from": 0.01, "to": 0.23}}}, "list_of_orders": [{"order": "spins opposed in half of the Co2–Co2 pairs at 6.73 Å and all at 7.03 Å", "energy_meV_per_magnetic_atom": 0.0}, {"order": "parallel spins", "energy_meV_per_magnetic_atom": 0}, {"order": "spins opposed in all of the Co2–Co2 pairs at 6.73 Å and none at 7.03 Å", "energy_meV_per_magnetic_atom": 0.1}, {"order": "spins opposed in half of the Co2–Co2 pairs at 6.73 Å and none at 7.03 Å", "energy_meV_per_magnetic_atom": 0.1}]}, "ground_state": {"method": "r²SCAN", "program": "dft", "energy_above_hull_meV_per_atom": 17}, "notes_on_the_results": {"notes": ["By their coarse meshes of k-points, the list's energies can be several meV off.", "The polarisation is averaged over about 0.1 eV, and is negative since it favours the minority spin.", "The magnetic order is undecided, since the lowest states are too close to rank with confidence. The values are for one of them. The sites' moments are largely cancelled by an opposed spin that is spread over the other atoms and between them. DFT often gives a metal weak moments that the real one lacks, so this one's may not be real.", "This is the lowest state found from nine collinear starts. The list's distances and energies, per magnetic atom, are from rougher runs with fewer k-points, on the structure relaxed from parallel spins. With the full k-points, and relaxed only where that promised a gain, the best other state whose large spins aren't parallel lies 0.2 meV per magnetic atom higher. The list leaves out the state without moments, which lies at +0.2. The atoms that count as magnetic here are half of the Co."]}}